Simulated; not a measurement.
{"formula": "NiIr3", "space_group": "I4/mmm", "property": "plasma frequency and Fermi velocity", "method": {"name": "r²SCAN", "program": "The DFT code and BoltzTraP2 26.3.1", "known_error": "In our tests on 28 metals, its plasma frequencies missed the measured ones by 13% in the median and were mostly too high, most of all in the magnets Fe and FeSn, at 1.7 and 2.6 times the measured."}, "notes": ["BoltzTraP2 interpolated the bands from 1183 irreducible k-points. The sums over the Fermi surface are at 300 K, without spin–orbit coupling. The plasma frequency is Drude's, unscreened. All electrons are taken to have one mean free path λ, which isn't calculated. Correlations that make electrons heavier are left out.", "These are the figures of the magnetic order that is given, and can change much with that order.", "The remaining notes are on the crystal's structure and ground state.", "r²SCAN can give a metal moments that are too large, or that the real one lacks, and can choose the wrong order."], "caution": "The crystal's structure or ground state is in some doubt; see the notes after the results.", "values": {"plasma_frequency_eV": 5.52, "rms_fermi_velocity_1e5_m_per_s": 4.31, "resistivity_times_mean_free_path_1e-16_ohm_m2": 7.68, "lowest_plasma_frequency_eV": 4.28, "highest_plasma_frequency_eV": 6.04, "resistivity_times_mean_free_path_along_best_axis_1e-16_ohm_m2": 6.54, "resistivity_times_mean_free_path_along_worst_axis_1e-16_ohm_m2": 11.8, "spin_polarisation_of_current_percent": -40}, "structure": {"cell": {"a": 3.771, "c": 15.174}, "sites": [["Ni", "4e", 0, 0, 0.1224], ["Ir", "4c", 0, 0.5, 0], ["Ir", "4d", 0, 0.5, 0.25], ["Ir", "4e", 0, 0, 0.3735]], "relaxed_in": "r²SCAN", "starting_structure": "a calculated one from the Alexandria database"}, "ground_state": {"method": "r²SCAN", "program": "dft", "energy_above_hull_meV_per_atom": 58, "magnetic_order": "ferromagnetic"}, "notes_on_the_results": {"notes": ["The plasma frequency is 6.04 eV in the ab plane and 4.28 along c, with a root mean square of 5.52.", "The resistivity times λ is 6.54 × 10⁻¹⁶ Ω m² in the ab plane and 11.8 along c, with a harmonic mean of 7.68.", "The mean plasma frequency is 3.03 eV for the majority spin and 4.61 eV for the minority spin, which add in squares. In these sums the two spins have 0.40 and 0.44 states per eV and atom, with root-mean-square velocities of 3.43 and 4.97 × 10⁵ m/s. With one relaxation time, the current's spin polarisation is 40%, in favour of the minority spin.", "The remaining notes are on the crystal's structure and ground state.", "Another structure of this formula, one from the Materials Project in space group I4/mmm too but with its atoms arranged differently, lies 39 meV per atom below the crystal."]}, "run_times": {"this_property": ["r²SCAN single point with band energies, 9 runs (8 atoms, 784 k-points, spin-polarised): from 8 s (bands at 72 k-points) to 31 s (bands at 320 k-points) on 16 vCPUs (Intel Xeon), summing to 3.2 min.", "BoltzTraP2, band interpolation and Boltzmann transport, 4 runs (8 atoms): from 6 s (20 bands, 72 irreducible k-points) to 18 s (21 bands, 1,183 irreducible k-points) on 4 vCPUs (AMD EPYC), summing to 40 s.", "Together these used 53 vCPU-minutes."]}}